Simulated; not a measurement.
{"formula": "Zr2SiAs3", "space_group": "P-4m2", "property": "optical response and colour of a metal", "method": {"name": "r²SCAN", "program": "dft", "known_error": "In our tests on 21 metals, its reflectance near 633 nm missed the measured one by 4 percentage points in the median, but by 19 to 28 in copper, TiN and AuAl₂, and in an earlier test by 38 in VN."}, "notes": ["The spectrum is that of independent particles, without local fields or spin–orbit coupling. The free electrons' damping isn't calculated, but taken as 0.1 eV. The transitions between bands are smeared by 0.1 eV, and their lifetimes, which would smooth peaks and dips, are left out.", "A reflectance is a flat surface's at normal incidence, and the colour is that of its mirror reflection in daylight. They and ε are means over polarisations. The film is free-standing and has that mean ε, and the sunlight is AM1.5G. The sphere is far smaller than the wavelength, and a value for a range is a mean over photon energy.", "The lowest plasmon is taken as the first energy at which ε₁ rises through zero with an ε₂ under 2, or under 5 if that zero is sharp. The strongest peak of energy loss can lie far higher. Over 8 eV ε₁ often grazes zero, so the plasmon can be many eV wide, and another zero could have counted. Its energy hasn't been tested against measurement."], "structure": {"cell": {"a": 3.668, "c": 8.272}, "sites": [["Zr", "2g", 0, 0.5, 0.2645], ["Si", "1a", 0, 0, 0], ["As", "1b", 0.5, 0.5, 0], ["As", "2g", 0, 0.5, 0.6146]], "relaxed_in": "r²SCAN", "starting_structure": "a calculated one, made by putting other elements into a structure from the Materials Project or the Crystallography Open Database and relaxing it with the learned potential PET-OMat"}, "values": {"unscreened_plasma_energy_of_free_electrons_eV": 3.82, "least_unscreened_plasma_energy_over_polarisations_eV": 1.77, "polarisation_of_plasmon_and_onset": "across c", "lowest_plasmon_eV": 18.77, "interband_onset_eV": null, "reflectance_percent": {"450 nm": 51, "550 nm": 49, "633 nm": 49, "650 nm": 49}, "permittivity_at_633_nm": {"ε1": 9.4, "ε2": 19}, "interband_ε2": {"0.5 eV": 34, "0.75 eV": 26, "1 eV": 23, "1.25 eV": 20, "1.5 eV": 15, "2 eV": 18, "3 eV": 20, "5 eV": 15}, "colour_CIELAB": {"L*": 75, "a*": -1, "b*": -2, "C*": 2}, "sunlight_absorbed_by_an_opaque_piece_percent": 48, "daylight_through_a_10_nm_film_percent": 23, "width_of_hyperbolic_range_eV": 0.0, "absorption_of_a_small_sphere_in_water_um2_per_um3": {"400 to 700 nm": 9.8, "700 to 1350 nm": 5.2}, "mean_interband_ε2_from_800_to_2500_nm": 22}, "ground_state": {"method": "r²SCAN", "program": "dft", "energy_above_hull_meV_per_atom": 33, "magnetic_order": "none"}, "notes_on_the_results": {"notes": ["The free electrons' plasma energy is 3.82 eV (4.5 across c and 1.8 along c). The plasmon is given for light polarised across c, where the crystal conducts best. That polarisation's ε₁ first rises through zero at 1.47 eV, but with an ε₂ of 17 that is too damped to count as a plasmon. The lowest zero that is sharp, or has little loss, is the plasmon at 18.77 eV.", "Up to 8 eV, the mean ε₂ of the transitions between bands has a local peak of 21 at 2.7 eV. For light polarised across c, the ε₂ of the transitions between bands is already over 1 at 0.3 eV, the lowest energy that is looked at, so no onset is given. A clear window, in which it stays under 1 just above the plasmon, is looked for only where the plasmon lies under 5 eV.", "At 633 nm, depending on the polarisation, it reflects 50% across c and 47% along c, a contrast of 3 points.", "The absorption of a small sphere of it in water has no strong, clear peak between 0.5 and 5 eV, but rises to 36 μm² per μm³ by 5 eV. The sphere's plasmon needs ε₁ near −3.5 and a small ε₂.", "From 0.46 eV to 1.46 eV, ε₁ is negative for one polarisation and positive for another, and that is the widest of several such stretches. But to count as hyperbolic it has to be larger in size than ε₂ in both, and no such range is 0.05 eV wide. Within that stretch it comes nearest at 0.67 eV, where ε is −26 + 38i across c and 11 + 17i along c."]}, "run_times": {"this_property": ["r²SCAN single point with independent-particle optics (6 atoms, 576 k-points, 80 bands, k·p interpolation between the k-points): 45 s on 4 vCPUs (AMD EPYC)."]}}